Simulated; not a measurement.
{"formula": "C14H18F4I2N2S2", "space_group": "P-1", "property": "relaxed structure and formation energy", "method": {"name": "r²SCAN+rVV10", "program": "dft", "known_error": "On molecular and organic crystals with hydrogen in our tests, none with a Hubbard U, it put 14 formation energies 0.1 eV per atom below their measured enthalpies, and made volumes 5% too small, on average. Its competing phases and elements may have used any of our builds. Put on one zero, their energies agreed within 0.13 meV per atom in nine of ten, but about one magnetic run in fifty ended in another state."}, "notes": ["The values with spin–orbit coupling rest on a further run, with no atom moved. All the others leave it out.", "The hull is built from a list of measured and predicted phases of these elements, in the same method. Most of those were relaxed by a learned potential and then loosely by DFT, which in a few left the potential's cell as it was.", "The formation energy leaves out zero-point energy, which matters with so much hydrogen, and in our tests those of compounds rich in N–H bonds lay 0.06 to 0.19 eV per atom below their measured enthalpies.", "The cohesive energy is relative to free atoms, and not to free molecules.", "An organic compound can lie far above the hull and still keep, since its bonds change only over high barriers.", "The groups are judged by their atoms' distances, and leave out bonds to metals.", "A label such as C1 counts that element's sites, in the structure's order.", "The formation energy is relative to graphite, H₂ molecules, N₂ molecules, orthorhombic S₈, solid I₂ and F₂ molecules.", "Our list of phases has no other structure of this formula, so none was compared.", "In a crystal of molecules, the gap in r²SCAN+rVV10 was typically 35 to 45% narrower than by G₀W₀ in our tests."], "structure": {"cell": {"a": 5.131, "b": 6.005, "c": 15.119, "alpha": 100.48, "beta": 95.95, "gamma": 99.8}, "sites": [["C", "2i", 0.0199, 0.0087, 0.3495], ["C", "2i", 0.249, 0.9768, 0.2957], ["C", "2i", 0.2605, 0.4613, 0.3922], ["C", "2i", 0.314, 0.578, 0.943], ["C", "2i", 0.4067, 0.6966, 0.0311], ["C", "2i", 0.4118, 0.3803, 0.9131], ["C", "2i", 0.4647, 0.3856, 0.3334], ["H", "2i", 0.0534, 0.1469, 0.626], ["H", "2i", 0.0979, 0.5078, 0.3511], ["H", "2i", 0.1445, 0.9522, 0.6933], ["H", "2i", 0.1811, 0.8341, 0.2374], ["H", "2i", 0.3525, 0.6108, 0.4454], ["H", "2i", 0.3681, 0.6513, 0.6233], ["H", "2i", 0.4107, 0.933, 0.3392], ["H", "2i", 0.4771, 0.1517, 0.2182], ["H", "2i", 0.4569, 0.4739, 0.6994], ["N", "2i", 0.3429, 0.1848, 0.2614], ["S", "2i", 0.1196, 0.238, 0.4494], ["I", "2i", 0.037, 0.6939, 0.8563], ["F", "2i", 0.3171, 0.887, 0.0653], ["F", "2i", 0.3383, 0.2614, 0.8273]], "relaxed_in": "r²SCAN+rVV10", "before_relaxation": {"source": "a measured one from the Crystallography Open Database", "space_group": "P-1", "cell": {"a": 5.231, "b": 6.109, "c": 15.324, "alpha": 100.21, "beta": 96.19, "gamma": 99.37}, "sites": [["C", "2i", 0.0282, 0.0125, 0.3507], ["C", "2i", 0.253, 0.9838, 0.2973], ["C", "2i", 0.2556, 0.4578, 0.3916], ["C", "2i", 0.3156, 0.5767, 0.9434], ["C", "2i", 0.4064, 0.6927, 0.0301], ["C", "2i", 0.4133, 0.3818, 0.9144], ["C", "2i", 0.4572, 0.3861, 0.3337], ["H", "2i", 0.0338, 0.131, 0.63], ["H", "2i", 0.1111, 0.4967, 0.3536], ["H", "2i", 0.1188, 0.9546, 0.6882], ["H", "2i", 0.1962, 0.853, 0.2468], ["H", "2i", 0.3378, 0.5952, 0.4367], ["H", "2i", 0.3972, 0.652, 0.6285], ["H", "2i", 0.4011, 0.9524, 0.3361], ["H", "2i", 0.4591, 0.1658, 0.2266], ["H", "2i", 0.4702, 0.4866, 0.6938], ["N", "2i", 0.3393, 0.188, 0.2625], ["S", "2i", 0.1233, 0.2387, 0.4483], ["I", "2i", 0.0436, 0.6891, 0.8581], ["F", "2i", 0.3176, 0.8805, 0.0633], ["F", "2i", 0.3386, 0.2643, 0.8302]]}}, "values": {"formation_energy_eV_per_atom": -0.243, "energy_above_hull_meV_per_atom": 273, "cohesive_energy_eV_per_atom": 4.34, "band_gap_eV": 3.32, "gap_is_direct": false, "least_direct_gap_eV": 3.4, "density_g_per_cm3": 2.26, "volume_Å3_per_atom": 10.64, "magnetic_order": "none", "formation_energy_with_spin_orbit_eV_per_atom": -0.243, "band_gap_with_spin_orbit_eV": 3.33, "least_direct_gap_with_spin_orbit_eV": 3.41, "covalent_groups_of_non_metals_per_formula_unit": {"C4H9NS": 2, "C6F4I2": 1}, "dimensions_of_bonding": 0, "is_polar": false, "nearest_neighbours_Å": {"H–N": 1.02, "C–H": 1.09, "C–F": 1.34, "C–C": 1.38, "C–S": 1.81, "C–I": 2.12}, "neighbours": {"C1 and C3": "2 H at 1.09 Å (108 to 109° apart), 1 C at 1.52 Å and 1 S at 1.81 Å (C–C–S 112°)", "C2 and C7": "2 H at 1.09 to 1.10 Å (108° apart), 1 N at 1.46 to 1.47 Å and 1 C at 1.52 Å (N–C–C 111°)", "C4": "2 C at 1.38 and 1.39 Å (117° apart) and 1 I at 2.12 Å", "C5 and C6": "1 F at 1.34 Å and 2 C at 1.38 to 1.39 Å", "H1, H2, H3, H4, H5, H6, H7 and H9": "1 C at 1.09 to 1.10 Å", "H8": "1 N at 1.02 Å, facing 1 F at 2.52 Å (N–H···F 119°)", "N": "1 H at 1.02 Å and 2 C at 1.46 and 1.47 Å (C–N–C 113°)", "S": "2 C at 1.81 Å (97° apart)", "I": "1 C at 2.12 Å", "F1 and F2": "1 C at 1.34 Å"}, "lowest_mixture_of_other_formulas": [{"formula": "C", "share_of_atoms": 0.292}, {"formula": "NH4(HF)3F", "space_group": "R3c", "share_of_atoms": 0.286, "formation_energy_eV_per_atom": -1.365, "structure_is_from": "the Materials Project"}, {"formula": "CH4", "space_group": "I-43m", "share_of_atoms": 0.208, "formation_energy_eV_per_atom": -0.258, "structure_is_from": "the Materials Project"}, {"formula": "NH4I3", "space_group": "Pnma", "share_of_atoms": 0.095, "formation_energy_eV_per_atom": -0.387, "structure_is_from": "the Materials Project"}, {"formula": "NH4I", "space_group": "P4/nmm", "share_of_atoms": 0.071, "formation_energy_eV_per_atom": -0.499, "structure_is_from": "the Materials Project"}, {"formula": "S", "share_of_atoms": 0.048}], "energy_above_that_mixture_meV_per_atom": 273}, "measured": ["Measured at 180 K: a = 5.231 Å, b = 6.109 Å, c = 15.324 Å, α = 100.21°, β = 96.19° and γ = 99.37° (Journal of the American Chemical Society, 2008; COD 4107900). The relaxed volume is 5.0% smaller. In the measured cell, the relaxed fractional coordinates put every atom but H within 0.06 Å of its measured place, and every H within 0.19 Å. A measured place of H is often rough, above all where it was found with X-rays, which hardly see H and put it too near the atom that it is bonded to.", "Measured: volume 11.21 Å³/atom (180 K, diffraction)."], "notes_on_the_results": {"notes": ["DFT reaches this structure both by itself and after a learned potential has taken the relaxation's first steps. No distortion of lower symmetry was looked for, except any that an order of spins or orbitals brings, so the crystal may be unstable against one.", "Its volume ends 5% smaller than in the measured structure from which it began. The calculation leaves out thermal and zero-point expansion.", "The strongest bonds, judged by their lengths, form separate C₄H₉NS and C₆I₂F₄ groups, and the shortest contact between those is H–H at 2.32 Å. That joins two of one kind of part, and not parts of different kinds. Between atoms other than H it is N–I at 2.78 Å.", "No moments survive from a start with parallel spins.", "The band gap is indirect, from a point near k = (0.13, 0.43, −0.49) to Γ. The least direct gap lies at Γ. Here k is in the reciprocal axes of the conventional cell."]}, "run_times": {"relaxation_and_ground_state": ["The learned potential PET-MAD, first guess at the structure, which DFT may not use (42 atoms): 30 s on 4 vCPUs (AMD EPYC).", "r²SCAN+rVV10 single point, 3 runs (42 atoms): from 7 s (16 k-points) to 14 s (24 k-points, spin-polarised) on 16 vCPUs (AMD EPYC), summing to 34 s.", "r²SCAN+rVV10 relaxation, 4 runs (42 atoms): from 16 s (16 k-points, 6 steps) to 30 s (24 k-points, 13 steps) on 16 vCPUs (AMD EPYC), summing to 90 s.", "r²SCAN+rVV10 single point with band energies, 2 runs (42 atoms, 24 k-points): 11 s (bands at 30 k-points) and 24 s (bands at 102 k-points) on 16 vCPUs (AMD EPYC).", "r²SCAN+rVV10+SOC single point with band energies (42 atoms, 16 k-points, bands at 14 k-points): 18 s on 16 vCPUs (AMD EPYC).", "Together these used 49 vCPU-minutes."]}}